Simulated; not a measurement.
{"formula": "ZnSnP14", "space_group": "Pnma", "property": "relaxed structure and formation energy", "method": {"name": "r²SCAN", "program": "dft", "known_error": "On compounds other than oxides and halides in our tests, it missed measured formation enthalpies by 0.06 eV per atom and volumes by 1.6% on average. Its competing phases and elements may have used any of our builds. Put on one zero, their energies agreed within 0.13 meV per atom in nine of ten, but about one magnetic run in fifty ended in another state."}, "notes": ["The values with spin–orbit coupling rest on a further run, with no atom moved. All the others leave it out.", "The hull is built from a list of measured and predicted phases of these elements, in the same method. Most of those were relaxed by a learned potential and then loosely by DFT, which in a few left the potential's cell as it was.", "A label such as P1 counts that element's sites, in the structure's order.", "Our list of phases has no other structure of this formula, so none was compared.", "The gap in r²SCAN is typically 20 to 30% too narrow, by our tests."], "caution": "Some of these results are doubtful; see the notes after them.", "structure": {"cell": {"a": 12.928, "b": 9.809, "c": 10.717}, "sites": [["Zn", "4c", 0.1728, 0.25, -0.0061], ["Sn", "4c", 0.3252, 0.25, 0.5936], ["P", "4c", 0.0262, 0.25, 0.8453], ["P", "4c", 0.0951, 0.25, 0.3946], ["P", "4c", 0.3168, 0.25, 0.8468], ["P", "4c", 0.4516, 0.25, 0.2228], ["P", "8d", 0.0239, 0.5776, 0.8521], ["P", "8d", 0.0573, 0.0825, 0.7135], ["P", "8d", 0.0874, 0.5773, 0.4101], ["P", "8d", 0.1434, 0.0523, 0.1242], ["P", "8d", 0.1869, 0.0785, 0.3204]], "relaxed_in": "r²SCAN", "before_relaxation": {"source": "a calculated one from the Materials Project", "space_group": "Pnma", "cell": {"a": 12.86, "b": 9.874, "c": 10.635}, "sites": [["Zn", "4c", 0.1786, 0.25, 0.0043], ["Sn", "4c", 0.329, 0.25, 0.5984], ["P", "4c", 0.035, 0.25, 0.8435], ["P", "4c", 0.0854, 0.25, 0.4029], ["P", "4c", 0.3252, 0.25, 0.856], ["P", "4c", 0.4438, 0.25, 0.2199], ["P", "8d", 0.0294, 0.5775, 0.8503], ["P", "8d", 0.0678, 0.0827, 0.7099], ["P", "8d", 0.0752, 0.5795, 0.4189], ["P", "8d", 0.1403, 0.0507, 0.1333], ["P", "8d", 0.1794, 0.0767, 0.3337]]}}, "values": {"formation_energy_eV_per_atom": -0.09, "energy_above_hull_meV_per_atom": 0, "cohesive_energy_eV_per_atom": 3.35, "band_gap_eV": 1.43, "density_g_per_cm3": 3.02, "volume_Å3_per_atom": 21.23, "magnetic_order": "none", "formation_energy_with_spin_orbit_eV_per_atom": -0.088, "band_gap_with_spin_orbit_eV": 1.43, "dimensions_of_bonding": 3, "is_polar": false, "nearest_neighbours_Å": {"P–P": 2.19, "Zn–P": 2.42, "Sn–P": 2.68}, "neighbours": {"Zn": "4 P (2 at 2.42, 1 at 2.44 and 1 at 2.47 Å) [ZnP₄ tetrahedron, angles 100 to 120°]", "Sn": "4 P (1 at 2.68, 1 at 2.72 and 2 at 3.01 Å) [SnP₄, all to one side, with angles of 78, 81, 84 and 160°]", "P1 and P3": "2 P at 2.20 Å (96 to 100° apart), 1 Zn at 2.44 to 2.47 Å and 1 Sn at 2.68 to 2.72 Å", "P2, P4, P5 and P9": "3 P at 2.19 to 2.24 Å", "P6 and P7": "3 P at 2.20 to 2.29 Å", "P8": "2 P at 2.19 Å (97° apart), 1 Zn at 2.42 Å and 1 Sn at 3.01 Å"}, "lowest_mixture_of_other_formulas": [{"formula": "P", "space_group": "P2/c", "share_of_atoms": 0.75, "formation_energy_eV_per_atom": -0.02, "lies_below_the_elements_reference": true}, {"formula": "ZnSnP2", "space_group": "I-42d", "share_of_atoms": 0.25, "formation_energy_eV_per_atom": -0.275, "structure_is_from": "the Materials Project"}], "energy_above_that_mixture_meV_per_atom": -6}, "measured": ["Measured: band gap 1.6 eV."], "notes_on_the_results": {"notes": ["DFT reaches this structure both by itself and after a learned potential has taken the relaxation's first steps. No distortion of lower symmetry was looked for, except any that an order of spins or orbitals brings, so the crystal may be unstable against one.", "Through its 4 P, Zn shares corners with 4 Sn. Through its 4 P, Sn shares corners with 4 Zn.", "The formation energy is relative to hcp Zn, grey Sn and black P (measured enthalpies usually start from red P or else from white P, which lies higher).", "The relaxed crystal is itself among the listed phases, one from the Materials Project, and the Materials Project or the COD lists a sample in its space group.", "No moments survive from a start with parallel spins.", "Whether the band gap is direct is left open, since the calculated cell is nearly 3 copies of a smaller one, whose bands it folds together."]}, "run_times": {"relaxation_and_ground_state": ["The learned potential PET-MAD, first guess at the structure, which DFT may not use (64 atoms): 13 s on 4 vCPUs (AMD EPYC).", "r²SCAN single point, 3 runs (64 atoms): from 21 s to 29 s (both of those: 8 k-points, spin-polarised) on 16 vCPUs (AMD EPYC), summing to 71 s.", "r²SCAN single point (64 atoms, 4 k-points): 42 s on 4 vCPUs (AMD EPYC).", "r²SCAN relaxation, 2 runs (64 atoms, 7 steps): 19 s (4 k-points) and 27 s (8 k-points) on 16 vCPUs (AMD EPYC).", "r²SCAN single point with band energies, 2 runs (64 atoms, 8 k-points): 22 s (bands at 11 k-points) and 46 s (bands at 46 k-points) on 16 vCPUs (AMD EPYC).", "r²SCAN+SOC single point with band energies, 2 runs (64 atoms, 4 k-points, bands at 12 k-points): 70 to 76 s each on 16 vCPUs (AMD EPYC).", "Together these used 92 vCPU-minutes."]}}